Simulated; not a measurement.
{"series": "Core levels of the products of the adsorption of Hacac on bixbyite In₂O₃(111)", "what_changes": "how the surface is ended", "about": "These values are gathered from the members' own records, and the series may have further members that aren't given here. A pair of members is compared in the methods that have both. The methods disagree on it if two put it in opposite orders, each by more than any stated margin, and it's otherwise too close to tell if one is within that margin. Signs are counted likewise. A percentage is null where the mean size is within the margin. Agreement between methods doesn't show that they're right.", "quantities": [{"quantity": "O 1s binding energy from the clean face's vacuum level, in eV", "methods_and_checks": ["Plane-wave PAW DFT in VASP 6.6.1, as the difference of total energies with and without a core hole, corrected on a surface for the hole's periodic images. Each functional takes the same structure, which r²SCAN+rVV10 in our DFT code relaxed, mostly from a learned potential's proposal. Each element's binding energies are tied to one measured line, so the functionals' agreement on their size shows little, and it's their changes between members that test them. The runs have a frozen core, and on our test molecules r²SCAN's 2p shifts of Al, Si, P and S were on average 6 to 7% larger than all-electron PySCF's, by up to 0.6 eV, and some metals' were off by as large a share or more. A small shift whose initial- and final-state parts nearly cancel can be off by a larger one. A member with unlike atoms of an element gives the sort that its note names. Unless the quantity names an element, that atom can be of another element from one member to the next, as the one that binds comes first. Outside metals each face has its own zero, its vacuum level, so a change of binding energy between faces includes that of their potentials, and spectra wouldn't show it as it stands. Members can differ in their site and coverage, and their own records have the known errors."], "members": [{"member": "bare bixbyite In₂O₃(111)", "note": "1s of O in C5H7O2, bonded to C, and to In of the surface", "r²SCAN": 536.75, "HSE06": 536.68, "PBEsol": 536.76}, {"member": "fluorinated bixbyite In₂O₃(111), with 3.4 bridging F per nm²", "note": "1s of O in C5H7O2, bonded to C, and to In of the surface; its sort is unchecked against measurements", "r²SCAN": 536.86, "HSE06": 536.8, "PBEsol": 536.91}, {"member": "hydroxylated bixbyite In₂O₃(111), with 3.4 bridging OH per nm²", "note": "1s of O in C5H7O2, bonded to C, and to In of the surface", "r²SCAN": 535.87, "HSE06": 535.81, "PBEsol": 535.91}], "agreement": {"margin": 0.1, "all methods": {"on_each_member's_sign": {"agree": 3, "disagree": 0}, "on_each_pair's_order": {"agree": 3, "disagree": 0}}, "HSE06 against r²SCAN": {"on_each_member's_sign": {"agree": 3, "disagree": 0}, "on_each_pair's_order": {"agree": 3, "disagree": 0}, "mean_difference": -0.0633, "mean_absolute_difference_as_percent_of_the_mean_size": 0.0, "mean_absolute_difference_in_changes_between_members_as_percent_of_their_mean_size": 1.0}, "PBEsol against r²SCAN": {"on_each_member's_sign": {"agree": 3, "disagree": 0}, "on_each_pair's_order": {"agree": 3, "disagree": 0}, "mean_difference": 0.0333, "mean_absolute_difference_as_percent_of_the_mean_size": 0.0, "mean_absolute_difference_in_changes_between_members_as_percent_of_their_mean_size": 4.0}}}, {"quantity": "shift from free Hacac's O bonded to C, in eV", "methods_and_checks": ["Plane-wave PAW DFT in VASP 6.6.1, as the difference of total energies with and without a core hole, corrected on a surface for the hole's periodic images. Each functional takes the same structure, which r²SCAN+rVV10 in our DFT code relaxed, mostly from a learned potential's proposal. Each element's binding energies are tied to one measured line, so the functionals' agreement on their size shows little, and it's their changes between members that test them. The runs have a frozen core, and on our test molecules r²SCAN's 2p shifts of Al, Si, P and S were on average 6 to 7% larger than all-electron PySCF's, by up to 0.6 eV, and some metals' were off by as large a share or more. A small shift whose initial- and final-state parts nearly cancel can be off by a larger one. A member with unlike atoms of an element gives the sort that its note names. Unless the quantity names an element, that atom can be of another element from one member to the next, as the one that binds comes first. Outside metals each face has its own zero, its vacuum level, so a change of binding energy between faces includes that of their potentials, and spectra wouldn't show it as it stands. Members can differ in their site and coverage, and their own records have the known errors."], "members": [{"member": "bare bixbyite In₂O₃(111)", "note": "1s of O in C5H7O2, bonded to C, and to In of the surface; counted from free Hacac's O bonded to C", "r²SCAN": -0.46, "HSE06": -0.5, "PBEsol": -0.57}, {"member": "fluorinated bixbyite In₂O₃(111), with 3.4 bridging F per nm²", "note": "1s of O in C5H7O2, bonded to C, and to In of the surface; counted from free Hacac's O bonded to C; its sort is unchecked against measurements", "r²SCAN": -0.35, "HSE06": -0.39, "PBEsol": -0.42}, {"member": "hydroxylated bixbyite In₂O₃(111), with 3.4 bridging OH per nm²", "note": "1s of O in C5H7O2, bonded to C, and to In of the surface; counted from free Hacac's O bonded to C", "r²SCAN": -1.34, "HSE06": -1.37, "PBEsol": -1.42}], "agreement": {"margin": 0.1, "all methods": {"on_each_member's_sign": {"agree": 3, "disagree": 0}, "on_each_pair's_order": {"agree": 3, "disagree": 0}}, "HSE06 against r²SCAN": {"on_each_member's_sign": {"agree": 3, "disagree": 0}, "on_each_pair's_order": {"agree": 3, "disagree": 0}, "mean_difference": -0.0367, "mean_absolute_difference_as_percent_of_the_mean_size": 5.1, "mean_absolute_difference_in_changes_between_members_as_percent_of_their_mean_size": 1.0}, "PBEsol against r²SCAN": {"on_each_member's_sign": {"agree": 3, "disagree": 0}, "on_each_pair's_order": {"agree": 3, "disagree": 0}, "mean_difference": -0.0867, "mean_absolute_difference_as_percent_of_the_mean_size": 12.1, "mean_absolute_difference_in_changes_between_members_as_percent_of_their_mean_size": 4.0}}}, {"quantity": "C 1s binding energy from the clean face's vacuum level, in eV", "methods_and_checks": ["Plane-wave PAW DFT in VASP 6.6.1, as the difference of total energies with and without a core hole, corrected on a surface for the hole's periodic images. Each functional takes the same structure, which r²SCAN+rVV10 in our DFT code relaxed, mostly from a learned potential's proposal. Each element's binding energies are tied to one measured line, so the functionals' agreement on their size shows little, and it's their changes between members that test them. The runs have a frozen core, and on our test molecules r²SCAN's 2p shifts of Al, Si, P and S were on average 6 to 7% larger than all-electron PySCF's, by up to 0.6 eV, and some metals' were off by as large a share or more. A small shift whose initial- and final-state parts nearly cancel can be off by a larger one. A member with unlike atoms of an element gives the sort that its note names. Unless the quantity names an element, that atom can be of another element from one member to the next, as the one that binds comes first. Outside metals each face has its own zero, its vacuum level, so a change of binding energy between faces includes that of their potentials, and spectra wouldn't show it as it stands. Members can differ in their site and coverage, and their own records have the known errors."], "members": [{"member": "bare bixbyite In₂O₃(111)", "note": "1s of C in C5H7O2, bonded to O and 2 C; its own record has a doubt. Its energy was slow to settle, probably as electrons drifted into a level that the hole pulls down, so every functional's value may include some or all of that transfer.", "HSE06": 292.48, "PBEsol": 292.13}, {"member": "fluorinated bixbyite In₂O₃(111), with 3.4 bridging F per nm²", "note": "1s of C in C5H7O2, bonded to O and 2 C; its sort is unchecked against measurements", "r²SCAN": 292.31, "HSE06": 292.51, "PBEsol": 292.24}, {"member": "hydroxylated bixbyite In₂O₃(111), with 3.4 bridging OH per nm²", "note": "1s of C in C5H7O2, bonded to O and 2 C; its own record has a doubt. Its energy was slow to settle, probably as electrons drifted into a level that the hole pulls down, so every functional's value may include some or all of that transfer.", "r²SCAN": 291.36, "HSE06": 291.6, "PBEsol": 291.28}]}, {"quantity": "shift from free Hacac's C bonded to O and 2 C, in eV", "methods_and_checks": ["Plane-wave PAW DFT in VASP 6.6.1, as the difference of total energies with and without a core hole, corrected on a surface for the hole's periodic images. Each functional takes the same structure, which r²SCAN+rVV10 in our DFT code relaxed, mostly from a learned potential's proposal. Each element's binding energies are tied to one measured line, so the functionals' agreement on their size shows little, and it's their changes between members that test them. The runs have a frozen core, and on our test molecules r²SCAN's 2p shifts of Al, Si, P and S were on average 6 to 7% larger than all-electron PySCF's, by up to 0.6 eV, and some metals' were off by as large a share or more. A small shift whose initial- and final-state parts nearly cancel can be off by a larger one. A member with unlike atoms of an element gives the sort that its note names. Unless the quantity names an element, that atom can be of another element from one member to the next, as the one that binds comes first. Outside metals each face has its own zero, its vacuum level, so a change of binding energy between faces includes that of their potentials, and spectra wouldn't show it as it stands. Members can differ in their site and coverage, and their own records have the known errors."], "members": [{"member": "bare bixbyite In₂O₃(111)", "note": "1s of C in C5H7O2, bonded to O and 2 C; counted from free Hacac's C bonded to O and 2 C (the mean of 2 such atoms, at 292.87 eV in r²SCAN); its own record has a doubt. Its energy was slow to settle, probably as electrons drifted into a level that the hole pulls down, so every functional's value may include some or all of that transfer.", "HSE06": -0.57, "PBEsol": -0.72}, {"member": "fluorinated bixbyite In₂O₃(111), with 3.4 bridging F per nm²", "note": "1s of C in C5H7O2, bonded to O and 2 C; counted from free Hacac's C bonded to O and 2 C (the mean of 2 such atoms, at 292.87 eV in r²SCAN); its sort is unchecked against measurements", "r²SCAN": -0.56, "HSE06": -0.54, "PBEsol": -0.61}, {"member": "hydroxylated bixbyite In₂O₃(111), with 3.4 bridging OH per nm²", "note": "1s of C in C5H7O2, bonded to O and 2 C; counted from free Hacac's C bonded to O and 2 C (the mean of 2 such atoms, at 292.87 eV in r²SCAN); its own record has a doubt. Its energy was slow to settle, probably as electrons drifted into a level that the hole pulls down, so every functional's value may include some or all of that transfer.", "r²SCAN": -1.51, "HSE06": -1.45, "PBEsol": -1.57}]}, {"quantity": "shift from free Hacac's C bonded to H and 2 C, in eV", "methods_and_checks": ["Plane-wave PAW DFT in VASP 6.6.1, as the difference of total energies with and without a core hole, corrected on a surface for the hole's periodic images. Each functional takes the same structure, which r²SCAN+rVV10 in our DFT code relaxed, mostly from a learned potential's proposal. Each element's binding energies are tied to one measured line, so the functionals' agreement on their size shows little, and it's their changes between members that test them. The runs have a frozen core, and on our test molecules r²SCAN's 2p shifts of Al, Si, P and S were on average 6 to 7% larger than all-electron PySCF's, by up to 0.6 eV, and some metals' were off by as large a share or more. A small shift whose initial- and final-state parts nearly cancel can be off by a larger one. A member with unlike atoms of an element gives the sort that its note names. Unless the quantity names an element, that atom can be of another element from one member to the next, as the one that binds comes first. Outside metals each face has its own zero, its vacuum level, so a change of binding energy between faces includes that of their potentials, and spectra wouldn't show it as it stands. Members can differ in their site and coverage, and their own records have the known errors."], "members": [{"member": "bare bixbyite In₂O₃(111)", "note": "1s of C in C5H7O2, bonded to H and 2 C; counted from free Hacac's C bonded to H and 2 C", "r²SCAN": -0.59, "HSE06": -0.59, "PBEsol": -0.65}, {"member": "fluorinated bixbyite In₂O₃(111), with 3.4 bridging F per nm²", "note": "1s of C in C5H7O2, bonded to H and 2 C; counted from free Hacac's C bonded to H and 2 C; its sort is unchecked against measurements", "r²SCAN": -0.59, "HSE06": -0.61}, {"member": "hydroxylated bixbyite In₂O₃(111), with 3.4 bridging OH per nm²", "note": "1s of C in C5H7O2, bonded to H and 2 C; counted from free Hacac's C bonded to H and 2 C", "r²SCAN": -1.47, "HSE06": -1.48, "PBEsol": -1.52}]}, {"quantity": "shift from free Hacac's C bonded to 3 H and C, in eV", "methods_and_checks": ["Plane-wave PAW DFT in VASP 6.6.1, as the difference of total energies with and without a core hole, corrected on a surface for the hole's periodic images. Each functional takes the same structure, which r²SCAN+rVV10 in our DFT code relaxed, mostly from a learned potential's proposal. Each element's binding energies are tied to one measured line, so the functionals' agreement on their size shows little, and it's their changes between members that test them. The runs have a frozen core, and on our test molecules r²SCAN's 2p shifts of Al, Si, P and S were on average 6 to 7% larger than all-electron PySCF's, by up to 0.6 eV, and some metals' were off by as large a share or more. A small shift whose initial- and final-state parts nearly cancel can be off by a larger one. A member with unlike atoms of an element gives the sort that its note names. Unless the quantity names an element, that atom can be of another element from one member to the next, as the one that binds comes first. Outside metals each face has its own zero, its vacuum level, so a change of binding energy between faces includes that of their potentials, and spectra wouldn't show it as it stands. Members can differ in their site and coverage, and their own records have the known errors."], "members": [{"member": "bare bixbyite In₂O₃(111)", "note": "1s of C in C5H7O2, bonded to 3 H and C; counted from free Hacac's C bonded to 3 H and C (the mean of 2 such atoms, at 291.05 eV in r²SCAN, which lie from 290.88 to 291.21)", "r²SCAN": -0.78, "HSE06": -0.77, "PBEsol": -0.86}, {"member": "fluorinated bixbyite In₂O₃(111), with 3.4 bridging F per nm²", "note": "1s of C in C5H7O2, bonded to 3 H and C; counted from free Hacac's C bonded to 3 H and C (the mean of 2 such atoms, at 291.05 eV in r²SCAN, which lie from 290.88 to 291.21); its sort is unchecked against measurements", "PBEsol": -0.86}, {"member": "hydroxylated bixbyite In₂O₃(111), with 3.4 bridging OH per nm²", "note": "1s of C in C5H7O2, bonded to 3 H and C; counted from free Hacac's C bonded to 3 H and C (the mean of 2 such atoms, at 291.05 eV in r²SCAN, which lie from 290.88 to 291.21)", "r²SCAN": -1.65, "HSE06": -1.64, "PBEsol": -1.69}]}, {"quantity": "shift from the substrate's own line, of a surface atom that the species has changed, in eV", "methods_and_checks": ["Plane-wave PAW DFT in VASP 6.6.1, as the difference of total energies with and without a core hole, corrected on a surface for the hole's periodic images. Each functional takes the same structure, which r²SCAN+rVV10 in our DFT code relaxed, mostly from a learned potential's proposal. Each element's binding energies are tied to one measured line, so the functionals' agreement on their size shows little, and it's their changes between members that test them. The runs have a frozen core, and on our test molecules r²SCAN's 2p shifts of Al, Si, P and S were on average 6 to 7% larger than all-electron PySCF's, by up to 0.6 eV, and some metals' were off by as large a share or more. A small shift whose initial- and final-state parts nearly cancel can be off by a larger one. A member with unlike atoms of an element gives the sort that its note names. Unless the quantity names an element, that atom can be of another element from one member to the next, as the one that binds comes first. Outside metals each face has its own zero, its vacuum level, so a change of binding energy between faces includes that of their potentials, and spectra wouldn't show it as it stands. Members can differ in their site and coverage, and their own records have the known errors."], "members": [{"member": "bare bixbyite In₂O₃(111)", "note": "3d5/2 of surface In bonded to 5 O, and to O of the species", "r²SCAN": 0.14, "HSE06": 0.14, "PBEsol": 0.14}, {"member": "fluorinated bixbyite In₂O₃(111), with 3.4 bridging F per nm²", "note": "3d5/2 of surface In bonded to 5 O, and to O of the species; the mean of 1 at 0.19 and 1 at 0.61 in r²SCAN; its sort is unchecked against measurements", "r²SCAN": 0.4, "HSE06": 0.41, "PBEsol": 0.36}, {"member": "hydroxylated bixbyite In₂O₃(111), with 3.4 bridging OH per nm²", "note": "3d5/2 of surface In bonded to 5 O, and to O of the species; the mean of 1 at 0.12 and 1 at 0.49 in r²SCAN", "r²SCAN": 0.3, "HSE06": 0.31, "PBEsol": 0.29}], "agreement": {"margin": 0.1, "all methods": {"on_each_member's_sign": {"agree": 3, "disagree": 0}, "on_each_pair's_order": {"agree": 2, "disagree": 0, "too_close_to_tell": 1}}, "HSE06 against r²SCAN": {"on_each_member's_sign": {"agree": 3, "disagree": 0}, "on_each_pair's_order": {"agree": 2, "disagree": 0, "too_close_to_tell": 1}, "mean_difference": 0.00667, "mean_absolute_difference_as_percent_of_the_mean_size": 2.4, "mean_absolute_difference_in_changes_between_members_as_percent_of_their_mean_size": 3.8}, "PBEsol against r²SCAN": {"on_each_member's_sign": {"agree": 3, "disagree": 0}, "on_each_pair's_order": {"agree": 2, "disagree": 0, "too_close_to_tell": 1}, "mean_difference": -0.0167, "mean_absolute_difference_as_percent_of_the_mean_size": 6.0, "mean_absolute_difference_in_changes_between_members_as_percent_of_their_mean_size": 15.4}}}]}